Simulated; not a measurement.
{"formula": "C14H28MnN2O12S2", "space_group": "P-1", "property": "magnetocrystalline anisotropy and orbital moments", "method": {"name": "r²SCAN with spin–orbit coupling, in the projected form, by second variation", "program": "dft", "known_error": "On insulators with first-row d³ or high-spin d⁵ ions in our tests, it missed the measured anisotropy by up to 0.35 meV per magnetic atom. On eight of those in the DFT code, second variation missed by up to 0.13 meV, which was half of that crystal's measured value, and gave the wrong sign for one with a tiny anisotropy. r²SCAN has no unique form for spins that can tilt. On 60 random magnets with small cells, in the DFT code but with older PAW data and coarser k-meshes, the spin–orbit part in its multicollinear form, which we trust less, differed from the projected form's by a median of 21%, and had the other sign for 6. In the projected form, second variation came within 10% of self-consistent runs for 56 of the 58 of those that had both."}, "notes": ["These values belong to the calculated collinear order, which may well not be the real one, and another order would have others.", "The anisotropy is for 0 K, and includes the dipolar energy.", "The remaining notes are on the crystal's structure and ground state.", "Without a U, the gap in r²SCAN+rVV10 of a compound with moments on an open d shell can be several times too narrow.", "r²SCAN+rVV10 can choose the wrong magnetic order, or give one to a crystal that really has none."], "caution": "Some of these results are doubtful; see the notes after them.", "structure": {"cell": {"a": 6.599, "b": 7.998, "c": 10.858, "alpha": 81.87, "beta": 78.39, "gamma": 75}, "sites": [["N", "2i", 0.3126, 0.5998, 0.8129], ["H", "2i", 0.001, 0.42, 0.4162], ["H", "2i", 0.0833, 0.2131, 0.6039], ["H", "2i", 0.1637, 0.6829, 0.8299], ["H", "2i", 0.1603, 0.975, 0.297], ["H", "2i", 0.1783, 0.6574, 0.0976], ["H", "2i", 0.2465, 0.4229, 0.7113], ["H", "2i", 0.2998, 0.1524, 0.8842], ["H", "2i", 0.3224, 0.5037, 0.8874], ["H", "2i", 0.3676, 0.7524, 0.0542], ["H", "2i", 0.3864, 0.969, 0.8361], ["H", "2i", 0.4258, 0.6701, 0.8094], ["H", "2i", 0.4272, 0.255, 0.434], ["H", "2i", 0.5131, 0.4448, 0.6764], ["H", "2i", 0.4852, 0.957, 0.3838], ["Mn", "1a", 0, 0, 0], ["C", "2i", 0.06, 0.7776, 0.4338], ["C", "2i", 0.1064, 0.6613, 0.5381], ["C", "2i", 0.1964, 0.884, 0.3779], ["C", "2i", 0.2922, 0.6473, 0.5852], ["C", "2i", 0.3464, 0.5157, 0.6937], ["C", "2i", 0.379, 0.8739, 0.427], ["C", "2i", 0.4278, 0.7553, 0.5295], ["O", "2i", 0.0887, 0.17, 0.1154], ["O", "2i", 0.1222, 0.456, 0.1409], ["O", "2i", 0.2128, 0.7696, 0.0653], ["O", "2i", 0.255, 0.0604, 0.8534], ["O", "2i", 0.3589, 0.2929, 0.9738], ["O", "2i", 0.3951, 0.2023, 0.1926], ["S", "2i", 0.2402, 0.2819, 0.1072]], "relaxed_in": "r²SCAN+rVV10", "starting_structure": "a measured one from the Crystallography Open Database"}, "values": {"anisotropy_constant_MJ_per_m3": 0.0032, "anisotropy_energy_meV_per_magnetic_atom": 0.011, "easy_axis": "[1 0.49 −0.30]", "hard_axis": "[0.07 0.28 1]", "direction_is_clear_of_the_known_error": false, "spin_magnetisation_T": 0.11}, "ground_state": {"method": "r²SCAN+rVV10", "program": "dft", "energy_above_hull_meV_per_atom": 114, "magnetic_order": "ferromagnetic", "kind_of_order_is_decided_in_this_method": false}, "notes_on_the_results": {"notes": ["Spin–orbit coupling is added to the collinear state by second variation. In r²SCAN the spin moments within atomic spheres are Mn 4.25 μB. Without spin–orbit coupling, and on a rough k-mesh, the gap is about 3.2 eV.", "The easiest direction comes out as [1 0.49 −0.30]. Spins along [−0.93 1 −0.09] cost 0.0107 meV per magnetic atom more, and along [0.07 0.28 1], the hardest, 0.0388. The barrier between the first two is K = 0.0032 MJ/m³. K is less than semilocal functionals usually miss by in an insulator, so which direction is easier isn't settled.", "In meV per magnetic atom, the energy along [−0.93 1 −0.09] less that along [1 0.49 −0.30] is made of +0.0096 from spin–orbit coupling in second variation and +0.0011 from the dipolar fields between the atoms (without a sample's shape). Half the change in each element's spin–orbit energy is N +0.0000, H +0.0000, Mn +0.0033, C +0.0000, O +0.0032, S +0.0029. That splits what two elements cause together equally between them, and would add up to the first part if second order were exact.", "Orbital moments projected on orthogonalised (Löwdin) atomic orbitals are all under 0.002 μB.", "The anisotropy field 2|K|/M would be 0.074 T and the hardness 0.58, but no field, magnetic hardness or energy product is given as a value, since K's sign isn't settled.", "The dipolar part is summed over the spin density of the run without spin–orbit coupling. It leaves out each atom's field on itself, taking an atom to be all the points that lie nearest to it. With touching spheres as the atoms, it would be +0.0026 meV per magnetic atom, in place of +0.0011.", "In its projected form, r²SCAN sees the spin density only along the direction that is being tested, so a tilt of the spins away from that direction has no exchange field.", "The finest k-mesh has 144 points, with a smearing of 0.05 eV. The directions are compared by their free energies at that smearing. The PAW data and the cutoff, of 594 eV, are the defaults of the DFT code.", "The remaining notes are on the crystal's structure and ground state.", "Its volume ends 6% smaller than in the measured structure from which it began. The calculation leaves out thermal and zero-point expansion.", "The magnetic order is undecided, since the lowest states are too close to rank with confidence."]}, "run_times": {"this_property": ["r²SCAN single point (59 atoms, 18 k-points, spin-polarised): 16 s on 8 vCPUs (Intel Xeon).", "NumPy and SciPy, dipolar sum over the spin density: 42 s on 8 vCPUs (Intel Xeon).", "r²SCAN single point with force-theorem magnetic anisotropy, continued from the converged state, 2 runs (59 atoms, 18 k-points, spin-polarised): 55 s and 2.6 min (144-point k-mesh for the non-self-consistent bands) on 8 vCPUs (Intel Xeon).", "Together these used 36 vCPU-minutes."]}}